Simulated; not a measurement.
{"formula": "Sc2CrTeO8", "space_group": "Cmmm", "property": "electronic permittivity and Born charges", "method": {"name": "HSE06 perturbation theory, with the ions held, on the structure from r²SCAN, in its magnetic order", "program": "dft", "known_error": "In our tests of HSE06 on 15 magnetic insulators, beside four in which it gave no value or didn't finish, the electronic permittivity was typically 6% from the measured one, and no crystal's mean error was much over 10%, except in two compounds of Eu, whose values were 20 and 51% too high."}, "notes": ["The indices and the reflectance, at normal incidence, hold well below the gap and above the vibrations, and the polarisability is by Clausius and Mossotti's relation. A single permittivity is a mean over directions, and the single index and the reflectance follow from the mean electronic permittivity. The principal indices are listed lowest first, and the birefringence is their spread.", "Tensors have x along a and y in the plane of a and b, and a Born tensor is that of the atom at its site's listed position, with a row for each direction of the field. An element's sites are numbered in the structure's order.", "The structure's stability wasn't tested in HSE06.", "The values leave out spin–orbit coupling.", "The remaining notes are on the crystal's structure and ground state.", "r²SCAN can choose the wrong magnetic order, or give one to a crystal that really has none."], "caution": "Some of these results are doubtful; see the notes after them.", "structure": {"cell": {"a": 6.495, "b": 6.762, "c": 6.156}, "sites": [["Sc", "4k", 0, 0, 0.2443], ["Cr", "2b", 0.5, 0, 0], ["Te", "2c", 0.5, 0, 0.5], ["O", "4g", 0.2166, 0, 0], ["O", "4h", 0.2075, 0, 0.5], ["O", "8n", 0, 0.316, 0.2559]], "relaxed_in": "r²SCAN", "starting_structure": "a calculated one from the Alexandria database"}, "values": {"electronic_permittivity": 4.85, "refractive_index": 2.2, "principal_refractive_indices": [1.949, 2.227, 2.406], "birefringence": 0.458, "reflectance_below_the_gap": 0.141, "electronic_polarisability_Å3_per_formula_unit": 18.1, "electronic_permittivity_tensor": [[5.79, 0, 0], [0, 3.8, 0], [0, 0, 4.96]], "born_charges_e": [{"site": "Sc", "mean": 4.54, "tensor": [[5.35, 0, 0], [0, 4.21, 0], [0, 0, 4.05]]}, {"site": "Cr", "mean": 5.04, "tensor": [[6.99, 0, 0], [0, 2.77, 0], [0, 0, 5.37]]}, {"site": "Te", "mean": 5.55, "tensor": [[5.65, 0, 0], [0, 4.02, 0], [0, 0, 6.99]]}, {"site": "O1", "mean": -2.99, "tensor": [[-5.73, 0, 0], [0, -1.12, 0], [0, 0, -2.11]]}, {"site": "O2", "mean": -2.43, "tensor": [[-3.5, 0, 0], [0, -1.27, 0], [0, 0, -2.51]]}, {"site": "O3", "mean": -2.21, "tensor": [[-1.22, 0, 0], [0, -2.61, 0.07], [0, 0.32, -2.81]]}]}, "ground_state": {"method": "r²SCAN", "program": "dft", "energy_above_hull_meV_per_atom": 76, "magnetic_order": "antiferromagnetic"}, "notes_on_the_results": {"notes": ["Where the gap without exact exchange is narrow or closed, as it is here, HSE06's electronic permittivity can be far off.", "The remaining notes are on the crystal's structure and ground state.", "Without a U, the gap in r²SCAN of a compound with moments on an open d shell can be several times too narrow."]}, "run_times": {"this_property": ["HSE06 single point (24 atoms, 32 k-points, spin-polarised): 32 s on 16 vCPUs (AMD EPYC).", "HSE06 DFPT permittivity and Born charges with their ground state (24 atoms, 32 k-points, further k-points of its own for the field's response, spin-polarised): 4.1 min on 32 vCPUs (AMD EPYC).", "Together these used 2.3 vCPU-hours."]}}